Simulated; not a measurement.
{"formula": "Sr2B2S5", "space_group": "P1", "property": "band gap", "method": {"name": "HSE06, without phonons or spin–orbit coupling, but for the values that name the coupling", "program": "dft", "known_error": "In our tests on 150 semiconductors to which it gave 1 to 4 eV, HSE06 missed the measured gap by 0.3 eV on average, and was up to about 1 eV too narrow in ionic ones."}, "notes": ["HSE06's band edges were sought on its k-mesh, at points where the ground state's bands lie at or near their edges, and where its own levels pointed to a narrower gap. So a place that symmetry doesn't fix is usually taken from those bands, and is only rough.", "Coordinates of k are in the reciprocal axes of the conventional cell."], "structure": {"cell": {"a": 5.571, "b": 6.089, "c": 7.949, "alpha": 100.59, "beta": 106.74, "gamma": 113.4}, "sites": [["Sr", "1a", 0, 0, 0], ["Sr", "1a", 0.3558, 0.8007, 0.4307], ["B", "1a", 0.2128, 0.2669, 0.5973], ["B", "1a", 0.2888, 0.6614, 0.9748], ["S", "1a", -0.0006, 0.9701, 0.6177], ["S", "1a", -0.029, 0.4783, 0.0048], ["S", "1a", 0.3414, 0.2895, 0.4144], ["S", "1a", 0.3698, 0.5913, 0.7661], ["S", "1a", 0.5559, 0.971, 0.1396]], "relaxed_in": "r²SCAN+rVV10", "starting_structure": "a calculated one from the Alexandria database"}, "values": {"band_gap_eV": 3.65, "gap_type": "indirect", "valence_top_at": "near k = (0.19, −0.04, 0.04)", "conduction_bottom_at": "zone-boundary point k = (0, 0, 0.5)", "least_direct_gap_eV": 3.71, "least_direct_gap_at": "near k = (0.15, 0.02, −0.01)", "band_gap_with_spin_orbit_eV": 3.64}, "ground_state": {"method": "r²SCAN+rVV10", "program": "dft", "energy_above_hull_meV_per_atom": 80, "band_gap_eV": 2.93, "magnetic_order": "none"}, "notes_on_the_results": {"notes": ["The gap with spin–orbit coupling is HSE06's, less the 0.01 eV that the coupling takes from the gap in r²SCAN on this structure."]}, "run_times": {"this_property": ["HSE06 single point with band energies (9 atoms, 48 k-points, bands at 8 k-points): 24 s on 16 vCPUs (AMD EPYC).", "r²SCAN single point (9 atoms, 48 k-points): 9 s on 4 vCPUs (AMD EPYC).", "r²SCAN single point (9 atoms, 168 k-points): 10 s on 16 vCPUs (AMD EPYC).", "r²SCAN single point with band energies (9 atoms, 48 k-points, bands at 190 k-points): 13 s on 16 vCPUs (AMD EPYC).", "r²SCAN single point with band energies, 2 runs (9 atoms, 48 k-points): 19 s (bands at 60 k-points) and 29 s (bands at 81 k-points) on 4 vCPUs (AMD EPYC).", "r²SCAN+SOC single point with band energies (9 atoms, 48 k-points, with a search for the band edges over many further k-points): 27 s on 16 vCPUs (AMD EPYC).", "Together these used 24 vCPU-minutes.", "Of these, the runs added for a study of the band edges with spin–orbit coupling (methods run: r²SCAN, r²SCAN+SOC) used 17 vCPU-minutes.", "A calculation may also rest on runs that weren't added for it."]}}